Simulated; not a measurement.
{"formula": "BaAlNpO6", "space_group": "P312", "property": "refractive index and optical absorption", "method": {"name": "r²SCAN by independent particles, moved to HSE06's gap, without excitons, local fields, phonons or spin–orbit coupling", "program": "dft", "known_error": "In our tests on 54 crystals with direct gaps over 1.2 eV, it missed the refractive index measured below the gap by 3% on average, while Abbe numbers were about a quarter too high, and absorption near the edge was often only half the measured."}, "notes": ["The onsets share the error of HSE06's gap. In our three tests on gaps that end in an empty f level, HSE06 without spin–orbit coupling lay 0 to 1.1 eV above the measured optical gap.", "The remaining notes are on the crystal's structure and ground state.", "Where empty 5f levels set the gap, that in r²SCAN can be far narrower than a hybrid functional's, and we haven't tested it against measurement.", "With spin–orbit coupling a gap in r²SCAN is usually too narrow, so it needn't be nearer the real one than the gap without."], "caution": "Some of these results are doubtful; see the notes after them.", "values": {"refractive_index_at_long_wavelengths": 2.01, "electronic_permittivity": 4.04, "refractive_index_at_589_nm": 2.09, "refractive_index_at_589_nm_by_polarisation": {"across c": 2.14, "along c": 1.99}, "birefringence_at_long_wavelengths": 0.121, "birefringence_at_589_nm": 0.145, "abbe_number": 15, "onset_of_direct_absorption_at_1_per_μm_eV": 3.01, "onset_above_band_gap_eV": 0.14, "onset_of_direct_absorption_at_10_per_μm_eV": 3.86, "direct_absorption_at_589_nm_per_μm": 0, "efficiency_of_an_ideal_solar_cell_0.5_μm_thick_by_direct_absorption_percent": 3.5}, "structure": {"cell": {"a": 5.257, "c": 5.779}, "sites": [["Ba", "1a", 0, 0, 0], ["Al", "1d", "1/3", "2/3", 0.5], ["Np", "1f", "2/3", "1/3", 0.5], ["O", "6l", 0.0134, 0.3881, 0.6878]], "relaxed_in": "r²SCAN", "starting_structure": "a calculated one from the Alexandria database"}, "ground_state": {"method": "r²SCAN", "program": "dft", "energy_above_hull_meV_per_atom": 142, "magnetic_order": "none"}, "notes_on_the_results": {"notes": ["Every transition is moved up by 1.58 eV, which makes the least direct gap 2.95 eV, as in HSE06. The band gap in HSE06 is 2.88 eV, and without phonons nothing is absorbed between the two.", "The transition across r²SCAN's least direct gap, at Γ, is forbidden or nearly so: its Kane energy 2|p|²/m is under 0.01 eV. No transition at that point up to 3.0 eV higher has a mean Kane energy of 1 eV.", "The polarisations' onsets lie close together: their spread, from where one reaches 1 per μm to where all do, is 0.02 eV.", "Up to 10 eV, the mean ε₂, smoothed by 0.1 eV, has 7 peaks, of which the lowest in energy and the most prominent are 0.61 at 3.1 eV, 2.7 at 4.0 eV, 4.3 at 4.8 eV and 4.7 at 7.2 eV.", "Sunlight (AM1.5G) offers 2.6 mA/cm² above the band gap of 2.88 eV, of which a film 500 nm thick on a mirror, with no reflection at its front, absorbs 1.5 by direct transitions. With only the radiative loss of a perfect absorber with that gap, a film's efficiency would be 3.5%. That is as uncertain as the absorption near the edge.", "The shift exceeds the gap that it corrects, so the strength of the absorption near the edge is uncertain. With an empty 5f shell, the real absorption can begin far under HSE06's gap. UO₃'s begins about 1 eV under it (Wei et al., Chem. Sci. 16, 6744, 2025), and uranyl salts absorb from 2.5 eV (Skrodzki et al., Sci. Rep. 8, 11629, 2018), though our HSE06 gives UO₂F₂ a gap of 5.0 eV. If p, d or f levels of Np form a band edge, spin–orbit coupling mixes them, which can brighten a weak or forbidden transition, though not one that parity forbids. r²SCAN misplaces the f levels of Np, so the transitions from or to them are unreliable.", "Spin–orbit coupling, which is left out, narrows the least direct gap by 0.31 eV, and may move the onsets by as much. The Abbe number would be lower, with the edge so near to blue light. A solar cell's efficiency could be far from this one."]}, "run_times": {"this_property": ["HSE06 single point with band energies (9 atoms, 5×5×5 k-mesh, bands at 4 k-points): 63 s on 16 vCPUs (Intel Xeon).", "r²SCAN single point with independent-particle optics, 2 runs (9 atoms, 150 k-points): 22 s (1 k-point for the optics, 30 empty bands) and 16 min (47 empty bands, k·p interpolation between the k-points) on 4 vCPUs (Intel Xeon).", "Together these used 80 vCPU-minutes."]}}